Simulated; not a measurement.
{"formula": "Rb2Sn2BiSb", "space_group": "P3m1", "property": "effective masses", "method": {"name": "r²SCAN+rVV10 without spin–orbit coupling or phonons, as the bare bands' conductivity masses, averaged over each edge's carriers at 300 K", "program": "The DFT code and BoltzTraP2 26.3.1", "known_error": "In our tests on two lead chalcogenides, of whose gaps spin–orbit coupling takes much, masses without it were about four times the measured ones or more."}, "notes": ["A carrier's mass is the harmonic mean over directions.", "The distance to the next band is the least at one k-point, among the states within 0.1 eV of the edge.", "Coordinates of k are in the reciprocal axes of the conventional cell.", "The remaining notes are on the crystal's structure and ground state.", "The ground state's two gaps alone don't show whether spin–orbit coupling has inverted the bands.", "Without spin–orbit coupling, the gap in r²SCAN+rVV10 of a compound of Pb, Bi or Po can be far wider than the real one, as it is in PbTe and Bi₂Te₃.", "With spin–orbit coupling a gap in r²SCAN+rVV10 is usually too narrow, unless the bands are inverted, so it needn't be nearer the real one than the gap without."], "caution": "Some of these results are doubtful; see the notes after them.", "structure": {"cell": {"a": 4.472, "c": 13.551}, "sites": [["Rb", "1a", 0, 0, 0], ["Rb", "1b", "1/3", "2/3", 0.4949], ["Sn", "1c", "2/3", "1/3", 0.2937], ["Sn", "1c", "2/3", "1/3", 0.7987], ["Bi", "1a", 0, 0, 0.6897], ["Sb", "1b", "1/3", "2/3", 0.1913]], "relaxed_in": "r²SCAN+rVV10", "starting_structure": "a calculated one from the Open Quantum Materials Database"}, "values": {"electron_mass_mₑ": 0.11, "electron_masses_by_direction_mₑ": {"in the ab plane": 0.11, "along c": 0.12}, "electron_density_of_states_mass_mₑ": 0.11, "effective_density_of_conduction_states_at_300_K_per_cm3": 9.2e+17, "conduction_bottom_at": "Γ", "distance_to_the_next_conduction_band_eV": 0.49, "hole_mass_mₑ": 0.27, "hole_masses_by_direction_mₑ": {"in the ab plane": 0.58, "along c": 0.13}, "hole_density_of_states_mass_mₑ": 0.79, "effective_density_of_valence_states_at_300_K_per_cm3": 1.8e+19, "valence_top_at": "near k = (0.04, 0.02, 0)", "distance_to_the_next_valence_band_eV": 0.33}, "ground_state": {"method": "r²SCAN+rVV10", "program": "dft", "energy_above_hull_meV_per_atom": 1, "magnetic_order": "none"}, "notes_on_the_results": {"notes": ["Spin–orbit coupling, which is left out, takes much of HSE06's gap, so the real masses may be far from these, and even several times lighter.", "Spin–orbit coupling may invert these bands, which would make these masses false."]}, "run_times": {"this_property": ["r²SCAN+rVV10 single point with band energies, 2 runs (6 atoms, 144 k-points): 11 s (bands at 1 k-point) and 19 s (bands at 27 k-points) on 4 vCPUs (Intel Xeon).", "r²SCAN+rVV10 single point with band energies, 5 runs (6 atoms, 144 k-points): from 6 s (bands at 125 k-points) to 31 s (bands at 320 k-points) on 16 vCPUs, summing to 70 s.", "BoltzTraP2, band interpolation and Boltzmann transport (6 atoms, 4 bands, 537 irreducible k-points): 13 s on 4 vCPUs (Intel Xeon).", "Together these used 22 vCPU-minutes."]}}